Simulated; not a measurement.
{"formula": "BaTi(BO3)2", "space_group": "R-3", "property": "point defect", "of": {"defect": "interstitial B"}, "method": {"name": "r²SCAN supercell at one k-point, searched from several starting structures in PBEsol, corrected for its size, and set against HSE06's band edges", "program": "VASP 6.6.1, with our DFT code for the band edges and the permittivity, and pydefect 0.10.1 for the correction"}, "notes": ["Charges from +3 to +1 were calculated, in a supercell of 80 atoms whose images lie 10.1 Å apart. There, at one mean-value k-point, away from Γ, VASP relaxed six defect structures with PBEsol, and then, with r²SCAN, the best at each charge that the defect held. A relaxation stops, often at its first step in the second functional, once it is predicted to gain under 4 meV more in the first or 8 meV in the second, and that gain is counted. One that runs out of steps may have up to 50 meV left. The size correction (after Kumagai and Oba) uses a static permittivity of 15.0 to 17.6 by axis.", "Each charge's spin was chosen at a k-point that splits degenerate levels, and in PBEsol unless another came close there, so a higher one may be the true one. Only its likeliest places were calculated, so a lower one may have been missed. Only the nearest neighbours are listed, so longer bonds may be left out.", "The remaining notes are on the crystal's structure and ground state.", "The gap in r²SCAN is typically 20 to 30% too narrow, by our tests."], "caution": "Some of these results are doubtful; see the notes after them.", "structure": {"cell": {"a": 5.039, "c": 16.418}, "sites": [["Ba", "3a", 0, 0, 0], ["Ti", "3b", 0, 0, 0.5], ["B", "6c", 0, 0, 0.2339], ["O", "18f", 0.0239, 0.4671, 0.9035]], "relaxed_in": "r²SCAN", "starting_structure": "a measured one from the Crystallography Open Database"}, "values": {"stable_charges": null, "transition_levels": null, "formation_energy_with_fermi_level_at_valence_band_top_eV": null, "formation_energy_with_fermi_level_in_mid_gap_eV": null}, "ground_state": {"method": "r²SCAN", "program": "our DFT code", "energy_above_hull_meV_per_atom": 0, "magnetic_order": "none"}, "notes_on_the_results": {"notes": ["The band edges are HSE06's, by our DFT code, 4.2 eV apart. Aligned by the mean electrostatic potential, HSE06's valence-band top lies 0.79 eV below r²SCAN's, and its conduction-band bottom 0.56 eV above r²SCAN's, whose gap is 2.89 eV with the supercell's settings. Unless it is said below, a deep level stays put while those edges move, so its depth changes by that edge's shift.", "The defect's levels aren't settled, since at a charge of +3 the whole cell rearranged. Started from the same rearrangement, the perfect supercell falls by 0.17 eV in PBEsol, so at the search's rough settings the crystal itself isn't stable.", "The study goes on without counting those runs of the defect, so none of the numbers below is settled. As the Fermi level rises through the gap, the defect's charge goes from +3 to +2, then +1, then 0. (+3/+2) lies 1.68 eV above the valence-band top and 2.56 eV below the conduction-band bottom. (+2/+1) lies 3.17 eV above the valence-band top and 1.07 eV below the conduction-band bottom. (+1/0) isn't settled: at a charge of 0, its electron might trap itself in so polar a crystal, and no distortion that would trap it was calculated. It isn't known whether the defect can turn negative.", "At a charge of +3, it has 3 O at 1.39 Å, and one Ti atom has moved 0.7 Å away from it. At a charge of +2, with one unpaired electron and 72% of the atoms' spin on one Ti, it has 3 O at 1.36 to 1.43 Å, and one Ti atom has moved 1.0 Å away from it. At a charge of +1, it has 3 O at 1.48 to 1.62 Å and 1 B at 1.66 Å.", "Formation energy, not settled: 1.25 eV with the Fermi level in mid-gap (−4.66 eV at the valence-band top and 4.30 eV or less at the conduction-band bottom), under the conditions of growth that favour the defect most, with a chemical potential, counted from the element at 0 K, of −0.61 eV for B, in equilibrium with solid BaB₄O₇ from the Materials Project, solid TiB₂ from the Materials Project and solid BaB₂O₄ from the Materials Project. Under the conditions that favour it least, it costs 4.47 eV more. Where the energy is below zero, the defect would form until it had moved the Fermi level.", "At a charge of +3 the defect can capture an electron from the conduction-band bottom, which frees 2.56 eV. Its luminescence isn't settled, since its levels aren't, so these numbers are only for information. The atoms then rearrange, by 13.8 amu^½ Å in mass-weighted distance, and give 1.53 eV to phonons, so the emission peaks at 1.03 eV. Of that relaxation, 0.39 eV is the correction for the cell's size, mostly for the ions' polarisation beyond it. The motion and its forces are only those within the cell. An atom moves by 1.5 Å or more, so that distance is too long if a like site lies nearer. By the forces that set off that motion, the phonons' mean energy is 62 meV, and so the Huang–Rhys factor is 25. That makes the band 0.72 eV wide at half its height in the cold, and 0.79 eV at 300 K. The two states' parabolas cross 0.17 eV up, which is the classical barrier to capture without light. Any error in HSE06's gap passes into these energies.", "At a charge of +3 at least one starting structure didn't settle, or rearranged the whole cell, and is left out.", "These further numbers aren't settled. Another state at a charge of +3 isn't counted, since the whole cell rearranged. If it is counted, then by r²SCAN's own states, at +3, +2 and +1, (+3/+2) lies 1.46 eV below the conduction-band bottom. A rearranged cell's energy may include the 0.17 eV that the perfect supercell gains too. The formation energy in mid-gap is then 0.59 eV, under the conditions of growth that favour the defect most. With a calculated band mass of 2.4 free-electron masses, a hydrogen-like model would bind the electron at a charge of 0 by roughly 0.12 eV."], "on_the_method": {"known_error": "This sort of defect wasn't checked systematically, but donors' levels deeper than 0.1 eV were 0.4 eV from measured ones on average, and anion vacancies' 0.6 eV; formation energies were 0.5 eV off for Schottky and Frenkel pairs, nearly all in halides, and a like calculation of neutral oxygen vacancies was 0.8 eV off."}}, "run_times": {"this_property": ["Our DFT code, r²SCAN single point (10 atoms, 81 k-points): 4 s on 4 vCPUs (Intel Xeon 6975P-C).", "Our DFT code, HSE06 single point with band energies (10 atoms, 81 k-points, bands at 1 k-point): 4.9 min on 16 vCPUs (AMD EPYC).", "Our DFT code, r²SCAN single point with band energies (10 atoms, 196 k-points, bands at 4 k-points): 7 s on 4 vCPUs (AMD EPYC).", "Our DFT code, r²SCAN DFPT Γ-point phonons, permittivity and Born charges with their ground state (10 atoms, 162 k-points, further k-points of its own for the field's response): 4 s on one H100 GPU.", "pydefect, finite-size charge corrections, 12 runs: 2 to 3 s each on 4 vCPUs (AMD EPYC), summing to 29 s.", "Its runs, timed or not, include those on the perfect crystal, and any on an element, but not those behind its hull of competing phases."]}}